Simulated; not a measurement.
{"formula": "Sc2Co", "space_group": "I4/mcm", "property": "phonon-limited electrical resistivity", "method": {"name": "An attempt at harmonic phonons and their coupling to each spin's electrons by linear response in PBEsol, without spin–orbit coupling", "program": "dft", "known_error": "It leaves out magnons and disorder of the spins, and in our tests it gave 0.24 to 0.79 times the measured resistivities of seven magnets that are ordered at 300 K, and Fe's current a polarisation of 21%, against 77% measured in a film (arXiv:2412.20531)."}, "notes": ["It's in PBEsol since we don't run r²SCAN's linear response on magnets.", "The remaining notes are on the crystal's structure and ground state.", "r²SCAN puts the magnetic metals Cr, Fe and Co too low in energy beside many of their compounds, so one that has been made can seem unstable, most of all where that element is among its competing phases.", "r²SCAN can give a metal moments that are too large, or that the real one lacks, and can choose the wrong order."], "caution": "The crystal's structure or ground state is in some doubt; see the notes after the results.", "values": {"resistivity_300K_microohm_cm": null}, "structure": {"cell": {"a": 6.325, "c": 5.623}, "sites": [["Sc", "8h", 0.1797, 0.6797, 0], ["Co", "4a", 0, 0, 0.25]], "relaxed_in": "r²SCAN", "starting_structure": "a measured one from the Crystallography Open Database"}, "ground_state": {"method": "r²SCAN", "program": "dft", "energy_above_hull_meV_per_atom": 63, "magnetic_order": "antiferromagnetic"}, "notes_on_the_results": {"notes": ["No value is given. PBEsol loses its moments, so the response would be of another state than the ground state's. Either state may be the real one.", "The remaining notes are on the crystal's structure and ground state.", "Learned potentials relaxed some other structures of this formula and put them higher, and DFT didn't calculate them, so one may still be lower."]}, "run_times": {"this_property": ["PBEsol single point, 3 runs (12 atoms): from 9 s (36 k-points, spin-polarised) to 27 s (384 k-points, spin-polarised) on 4 vCPUs (AMD EPYC), summing to 51 s.", "PBEsol relaxation (12 atoms, 180 k-points, 6 steps): 14 s on 4 vCPUs (AMD EPYC).", "Together these used 4.3 vCPU-minutes."]}}